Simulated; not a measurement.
{"formula": "In4Ga4Sn", "space_group": "I4/mmm", "property": "Bader charges", "method": {"name": "r²SCAN, with Bader's analysis of the density", "program": "our DFT code", "known_error": "In our tests on over 100 crystals, our DFT code's and VASP's mean charges of an element differed by 0.01 e in the median, and by about 0.3 e at most, in perchlorates, where our DFT code's match a calculation with all the electrons."}, "notes": ["A Bader charge is not an oxidation state: in a salt it's usually smaller, and in an alloy it also counts how the atoms share the space.", "Our own script averages the atoms' charges, and gives any maximum of the density on a bond between two like atoms of a non-metal or metalloid to those atoms.", "Electrons between the atoms, as in an electride, count as an atom's unless the density has a maximum there.", "The values leave out spin–orbit coupling.", "The remaining notes are on the crystal's structure and ground state.", "r²SCAN puts grey tin, the reference for Sn, about 0.1 eV per atom too far below white tin, the metal (against the real difference in Mehl et al., arXiv:2010.07168). So a metal's formation energy can be about 0.1 eV too high for each Sn atom, as our fit to measured intermetallics also finds, with a wide scatter. That changes its energy above the hull only where elemental Sn is a competing phase."], "values": {"mean_charges_e": {"In": 0.1, "Ga": -0.09, "Sn": -0.06}, "mean_basin_volumes_Å3": {"In": 23.8, "Ga": 20.8, "Sn": 27.1}}, "structure": {"cell": {"a": 9.044, "c": 5.025}, "sites": [["In", "8h", 0.3272, 0.3272, 0], ["Ga", "8i", 0.3484, 0, 0], ["Sn", "2a", 0, 0, 0]], "relaxed_in": "r²SCAN", "starting_structure": "a calculated one from the Alexandria database"}, "ground_state": {"method": "r²SCAN", "program": "our DFT code", "energy_above_hull_meV_per_atom": 116, "magnetic_order": "none"}, "run_times": {"this_property": ["Our DFT code, r²SCAN single point with Bader charges (9 atoms, 500 k-points): 21 s on 4 vCPUs (AMD EPYC)."]}}